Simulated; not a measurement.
{"formula": "Y5Ni2Ge", "space_group": "I4/mcm", "property": "optical response and colour of a metal", "method": {"name": "r²SCAN", "program": "dft", "known_error": "In our tests on 21 metals, its reflectance near 633 nm missed the measured one by 4 percentage points in the median, but by 19 to 28 in copper, TiN and AuAl₂, and in an earlier test by 38 in VN."}, "notes": ["The spectrum is that of independent particles, without local fields or spin–orbit coupling. The free electrons' damping isn't calculated, but taken as 0.1 eV. The transitions between bands are smeared by 0.1 eV, and their lifetimes, which would smooth peaks and dips, are left out.", "A reflectance is a flat surface's at normal incidence, and the colour is that of its mirror reflection in daylight. They and ε are means over polarisations. The film is free-standing and has that mean ε, and the sunlight is AM1.5G. The sphere is far smaller than the wavelength, and a value for a range is a mean over photon energy.", "The lowest plasmon is taken as the first energy at which ε₁ rises through zero with an ε₂ under 2, or under 5 if that zero is sharp. The strongest peak of energy loss can lie far higher. Over 8 eV ε₁ often grazes zero, so the plasmon can be many eV wide, and another zero could have counted. Its energy hasn't been tested against measurement."], "values": {"unscreened_plasma_energy_of_free_electrons_eV": 2.05, "polarisation_of_plasmon_and_onset": "none, as they are those of the mean ε", "lowest_plasmon_eV": 13.53, "interband_onset_eV": null, "reflectance_percent": {"450 nm": 47, "550 nm": 53, "633 nm": 55, "650 nm": 56}, "permittivity_at_633_nm": {"ε1": -3.1, "ε2": 18}, "interband_ε2": {"0.5 eV": 66, "0.75 eV": 44, "1 eV": 36, "1.25 eV": 28, "1.5 eV": 21, "2 eV": 17, "3 eV": 11, "5 eV": 6.2}, "plasmonic_quality_−ε1/ε2_at_633_nm": 0.18, "colour_CIELAB": {"L*": 77, "a*": 1, "b*": 6, "C*": 6}, "sunlight_absorbed_by_an_opaque_piece_percent": 44, "daylight_through_a_10_nm_film_percent": 30, "width_of_hyperbolic_range_eV": 0.0, "absorption_of_a_small_sphere_in_water_um2_per_um3": {"400 to 700 nm": 19, "700 to 1350 nm": 5.8}, "mean_interband_ε2_from_800_to_2500_nm": 37}, "structure": {"cell": {"a": 7.566, "c": 12.999}, "sites": [["Y", "4c", 0, 0, 0], ["Y", "16l", 0.1616, 0.6616, 0.1409], ["Ni", "8h", 0.3743, 0.8743, 0], ["Ge", "4a", 0, 0, 0.25]], "relaxed_in": "r²SCAN", "starting_structure": "a calculated one from the Alexandria database"}, "ground_state": {"method": "r²SCAN", "program": "dft", "energy_above_hull_meV_per_atom": 40, "magnetic_order": "none"}, "notes_on_the_results": {"notes": ["The free electrons' plasma energy is 2.05 eV (2.0 across c and 2.1 along c). With the transitions between bands, the lowest plasmon lies at 13.53 eV, where the mean ε₁ rises through zero and ε₂, with the free electrons' part, is 0.41.", "The mean ε₂ of the transitions between bands is already over 1 at 0.3 eV, the lowest energy that is looked at, so no onset is given. A clear window, in which it stays under 1 just above the plasmon, is looked for only where the plasmon lies under 5 eV.", "At 633 nm, depending on the polarisation, it reflects 56% across c and 54% along c, a contrast of 2 points.", "The absorption of a small sphere of it in water has no strong, clear peak between 0.5 and 5 eV, but rises to 76 μm² per μm³ by 5 eV. The sphere's plasmon needs ε₁ near −3.5 and a small ε₂.", "From 2.88 eV to 3.53 eV, ε₁ is negative for one polarisation and positive for another, and that is the widest of several such stretches. But to count as hyperbolic it has to be larger in size than ε₂ in both, and no such range is 0.05 eV wide. Within that stretch it comes nearest at 3.03 eV, where ε is −2.5 + 12i across c and 2.2 + 11i along c."]}, "run_times": {"this_property": ["r²SCAN single point with independent-particle optics (16 atoms, 200 k-points, 100-point k-mesh for the optics, 280 bands, k·p interpolation between the k-points): 3.3 min on 4 vCPUs (Intel Xeon)."]}}